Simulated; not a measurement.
{"material": "amorphous SiO₂/largely crystalline HfO₂ with an oxide layer of 75% Ta and 25% Pr", "family": "dipole layers between amorphous silica and largely crystalline hafnia", "design": {"dopant": "Pr", "codopant": "Ta", "share": 75}, "added_cations_1e14_per_cm2": {"Pr": 1.81, "Ta": 5.44}, "method": "Learned potentials made this structure. NEP89 quenched the two films, and PET-MAD relaxed them, and then, with every mass set to 25 u, melted the middle of the stack at 5000 K, held it at 3200 K for 4.5 ps, cooled it to 1400 K in 9 ps and then to 100 K, and relaxed it. r²SCAN in our DFT code at 500 eV (PAW, Γ point, dipole correction) then relaxed it for up to 12 steps, towards 0.12 eV/Å. Atoms tagged 0 stayed where the potentials put them, and those tagged 2 moved as one body. The undoped stacks' and crystalline oxides' values were calculated beforehand in our DFT code, with the same PAW files. A threshold shift is the vacuum step of a blank, which is the same stack with a layer of HfO₂, less this stack's. The learned potential is poor for open 4f shells, so it melted La in place of Pr, and only the DFT relaxation tells the two apart. There Pr is trivalent, with its 4f electrons held in the core, so their levels are left out of the gap.", "check_against_measurements": "This method missed its check: for six elements, differences between mean shifts were 0.32 V off, where 0.25 was allowed and predicting no change gives 0.44. That supports a large change's direction, and not its size. The other quantities are unchecked. No measured shift was compared for Pr.", "limits": "There is no silicon channel, gate metal or fixed charge, and the layer was put at the interface by hand. The potentials have no explicit long-range electrostatics. PET-MAD's energies favour large dipoles more than r²SCAN's do, so it probably exaggerates differences between layers. The slab's free faces can set its gap. The melt's height is fixed by an assumed volume for each oxide, which the added thickness mostly repeats.", "note": "This is one small glass. Its step scatters from glass to glass by 0.6 to 1.2 V, depending on the layer, so only the mean of many is a prediction. A state's shares are as our DFT code divides it among the atoms, and another division would give other shares.", "caution": "Some of these results are doubtful; see the notes after them.", "zero_of_the_shifts": "The blank only adds HfO₂ to HfO₂, which should shift nothing, yet its vacuum step lies 0.26 ± 0.05 V from that of the stack with no layer, for an unknown cause. So the zero of these shifts is unsure by about that much, and those from the blank were mostly more negative than the measured ones. This layer's mean shift is negative from the blank and positive from the stack with no layer, so the calculation doesn't show which way it moves a threshold.", "threshold_shift_of_all_cells_V": {"mean": -0.26, "standard_error": 0.074, "cells": 127, "mean_from_the_stack_with_no_layer": 0.009}, "r2SCAN": {"vacuum_step_hafnia_less_silica_eV": -1.583, "slab_gap_eV": 4.078, "highest_filled_state_shares": {"Si": 0.0, "O": 0.95, "Hf": 0.04, "Pr": 0.0, "Ta": 0.0}, "lowest_empty_state_shares": {"Si": 0.01, "O": 0.37, "Hf": 0.07, "Pr": 0.01, "Ta": 0.54}, "threshold_shift_V": -0.559, "largest_force_left_eV_per_angstrom": 0.09, "dopants": {"Pr": {"effective_coordination_number": 6.89, "oxygen_bond_angstrom": 2.483, "share_of_its_oxygens_on_Si": 0.44, "share_of_its_oxygens_on_Hf": 0.5}, "Ta": {"effective_coordination_number": 5.16, "oxygen_bond_angstrom": 1.945, "share_of_its_oxygens_on_Si": 0.28, "share_of_its_oxygens_on_Hf": 0.62}}, "Si_O_Si_bridges": 41, "oxygens_on_one_Si": 14, "O_O_bonds": 0}, "structure_from_the_learned_potentials": {"cell_angstrom": [10.5, 10.5, 30.0], "elements": "Si Si O O O Si O Si Si O O Si O O Si O O O O O O Si O O Si Si Si Si O O O Si O O O O Si O Si O O O O O Si O O O Si O O Si O Si O O Si O O O Si O Si O O O O O Si O Si O Hf O Hf O O O O O O O O O Hf Hf Hf Hf O O O O O O O Hf Hf Hf O O O O O Hf Hf O O O O Hf O Hf O O O Hf O Hf Hf O Hf O O Hf O O O O Hf Hf Hf O Hf O O O O O Hf O Hf O O O Pr O O O O Pr Ta Ta O O Ta O O O O O O Ta Ta O O O Ta O O O", "tags": "11010011101110000100101101000010011000100000001101111100010111110011101111111111112121212122211211222122222122221212212212121221212111212111122211111111111111111111111111", "positions_angstrom": [[9.842, 5.645, 13.447], [5.678, 7.489, 9.673], [6.332, 1.3, 5.339], [2.658, 3.448, 14.28], [5.314, 8.679, 8.546], [4.929, 1.329, 6.193], [0.41, 2.039, 15.114], [5.498, 8.315, 12.607], [0.31, 1.332, 11.148], [9.841, 3.925, 7.066], [9.577, 0.879, 17.078], [2.679, 8.915, 13.138], [4.981, 5.072, 17.867], [1.359, 10.039, 5.586], [8.41, 9.022, 7.533], [3.289, 8.158, 5.766], [5.456, 6.79, 6.562], [9.206, 8.798, 11.832], [3.045, 9.826, 7.778], [9.927, 9.384, 7.104], [4.49, 6.47, 10.126], [8.284, 3.799, 7.528], [9.996, 5.247, 9.81], [4.508, 1.672, 12.088], [10.483, 0.13, 6.231], [10.006, 8.561, 13.252], [7.74, 1.018, 6.113], [6.879, 6.454, 7.257], [4.402, 2.863, 6.273], [0.426, 1.409, 7.101], [9.768, 2.664, 11.067], [3.821, 6.833, 6.545], [3.861, 0.31, 5.502], [7.593, 1.443, 12.821], [9.552, 7.162, 14.01], [8.003, 7.577, 6.928], [0.567, 2.962, 7.492], [3.082, 6.84, 8.023], [9.675, 3.679, 9.801], [7.867, 2.301, 7.1], [8.279, 9.181, 9.125], [9.19, 0.723, 5.36], [6.716, 6.516, 8.876], [3.444, 5.372, 5.918], [4.472, 10.071, 8.552], [1.948, 3.514, 6.918], [5.993, 3.176, 14.118], [4.084, 0.136, 10.024], [2.856, 9.693, 6.148], [0.279, 4.68, 14.336], [6.379, 7.558, 13.686], [3.35, 5.803, 9.214], [6.08, 8.171, 11.079], [5.355, 6.242, 16.804], [8.104, 3.951, 9.119], [0.556, 2.949, 9.11], [3.469, 4.04, 6.868], [10.324, 0.052, 10.204], [7.447, 10.14, 6.895], [0.028, 0.931, 12.675], [1.211, 3.497, 14.919], [0.098, 7.794, 9.986], [0.49, 6.284, 10.507], [0.148, 5.985, 12.075], [3.98, 4.497, 8.373], [5.157, 0.792, 7.726], [1.998, 5.79, 10.122], [2.774, 10.223, 12.255], [3.329, 0.859, 11.276], [7.414, 4.981, 6.832], [9.58, 9.09, 10.252], [5.64, 9.897, 13.08], [7.709, 6.855, 20.466], [8.529, 5.309, 16.333], [7.7, 1.379, 20.572], [6.287, 7.413, 17.365], [9.731, 5.989, 19.167], [8.517, 2.746, 15.353], [7.428, 10.326, 17.884], [9.171, 8.169, 16.965], [4.859, 4.908, 20.42], [9.41, 2.607, 21.075], [2.398, 9.594, 24.652], [5.836, 7.698, 20.803], [2.396, 2.91, 23.127], [2.474, 7.052, 17.57], [5.895, 8.159, 23.133], [9.4, 9.68, 18.48], [4.146, 6.756, 22.647], [2.354, 7.982, 21.014], [9.398, 9.591, 24.657], [7.646, 9.278, 22.84], [2.395, 1.534, 24.599], [7.411, 2.443, 18.886], [2.313, 0.282, 20.844], [4.148, 0.245, 24.224], [2.384, 9.477, 19.405], [9.151, 1.15, 14.074], [2.396, 6.785, 24.602], [0.646, 9.278, 22.837], [0.649, 6.757, 22.646], [6.42, 3.241, 16.724], [0.646, 4.028, 22.834], [5.896, 2.911, 23.127], [7.647, 0.244, 24.225], [2.394, 4.343, 24.654], [7.645, 6.758, 22.646], [9.447, 7.703, 21.118], [4.145, 1.507, 22.643], [7.647, 5.494, 24.226], [0.649, 1.506, 22.641], [9.397, 2.91, 23.127], [4.082, 10.483, 19.0], [5.898, 4.339, 24.656], [7.842, 8.409, 19.265], [4.146, 5.494, 24.228], [7.648, 1.506, 22.642], [5.879, 9.202, 18.842], [0.647, 5.494, 24.225], [9.397, 6.781, 24.6], [0.663, 1.659, 20.485], [4.147, 4.028, 22.839], [0.61, 8.279, 19.013], [9.397, 8.16, 23.131], [0.926, 0.338, 18.67], [4.15, 9.281, 22.836], [9.396, 1.53, 24.596], [0.84, 6.346, 16.68], [2.398, 8.161, 23.13], [4.097, 1.493, 20.441], [0.647, 0.245, 24.223], [5.915, 2.666, 20.959], [4.026, 6.618, 20.515], [7.273, 5.195, 19.503], [5.896, 9.588, 24.661], [5.198, 9.601, 16.787], [9.397, 4.341, 24.654], [2.41, 2.717, 20.964], [7.599, 1.633, 16.914], [9.327, 0.201, 20.186], [0.639, 6.842, 20.442], [5.898, 1.528, 24.594], [7.647, 4.028, 22.837], [5.894, 6.78, 24.602], [7.234, 8.682, 15.416], [3.995, 7.919, 18.929], [2.983, 9.297, 14.685], [4.442, 2.635, 18.782], [0.457, 2.807, 18.775], [4.064, 3.314, 16.062], [7.322, 4.228, 14.996], [0.793, 1.867, 17.234], [2.415, 9.044, 17.237], [8.376, 4.912, 13.519], [5.912, 3.863, 19.177], [2.607, 1.272, 16.842], [1.482, 3.64, 16.561], [6.154, 0.073, 20.365], [5.992, 5.526, 15.492], [9.39, 9.64, 14.316], [3.848, 6.619, 16.286], [3.604, 10.254, 16.152], [9.62, 6.392, 17.32], [1.124, 8.442, 13.07], [2.261, 6.021, 19.37], [7.2, 0.577, 15.19], [5.819, 1.272, 13.452], [1.926, 1.627, 10.906], [3.881, 7.929, 12.662], [4.542, 1.101, 15.05]]}, "structure_after_r2SCAN": {"cell_angstrom": [10.5, 10.5, 30.0], "elements": "Si Si O O O Si O Si Si O O Si O O Si O O O O O O Si O O Si Si Si Si O O O Si O O O O Si O Si O O O O O Si O O O Si O O Si O Si O O Si O O O Si O Si O O O O O Si O Si O Hf O Hf O O O O O O O O O Hf Hf Hf Hf O O O O O O O Hf Hf Hf O O O O O Hf Hf O O O O Hf O Hf O O O Hf O Hf Hf O Hf O O Hf O O O O Hf Hf Hf O Hf O O O O O Hf O Hf O O O Pr O O O O Pr Ta Ta O O Ta O O O O O O Ta Ta O O O Ta O O O", "tags": "11010011101110000100101101000010011000100000001101111100010111110011101111111111112121212122211211222122222122221212212212121221212111212111122211111111111111111111111111", "positions_angstrom": [[9.782, 5.686, 13.354], [5.676, 7.489, 9.668], [6.332, 1.3, 5.339], [2.622, 3.491, 14.137], [5.314, 8.679, 8.546], [4.929, 1.329, 6.193], [0.368, 2.123, 15.018], [5.464, 8.315, 12.58], [0.308, 1.378, 11.102], [9.841, 3.925, 7.066], [9.519, 0.923, 16.915], [2.64, 8.935, 13.072], [4.838, 5.126, 17.678], [1.359, 10.039, 5.586], [8.41, 9.022, 7.533], [3.289, 8.158, 5.766], [5.456, 6.79, 6.562], [9.203, 8.832, 11.786], [3.045, 9.826, 7.778], [9.927, 9.384, 7.104], [4.492, 6.47, 10.119], [8.284, 3.799, 7.528], [10.016, 5.278, 9.706], [4.476, 1.674, 12.055], [10.483, 0.13, 6.231], [9.974, 8.588, 13.213], [7.74, 1.018, 6.113], [6.879, 6.454, 7.257], [4.402, 2.863, 6.273], [0.426, 1.409, 7.101], [9.772, 2.723, 11.067], [3.821, 6.833, 6.545], [3.861, 0.31, 5.502], [7.574, 1.453, 12.721], [9.5, 7.19, 13.953], [8.003, 7.577, 6.928], [0.567, 2.962, 7.492], [3.082, 6.84, 8.023], [9.679, 3.711, 9.782], [7.867, 2.301, 7.1], [8.279, 9.181, 9.125], [9.19, 0.723, 5.36], [6.716, 6.516, 8.876], [3.444, 5.372, 5.918], [4.472, 10.071, 8.552], [1.948, 3.514, 6.918], [5.944, 3.19, 14.017], [4.08, 0.139, 10.011], [2.856, 9.693, 6.148], [0.232, 4.731, 14.236], [6.341, 7.551, 13.654], [3.35, 5.803, 9.214], [6.073, 8.182, 11.067], [5.275, 6.287, 16.62], [8.104, 3.951, 9.119], [0.556, 2.949, 9.11], [3.469, 4.04, 6.868], [10.308, 0.103, 10.157], [7.447, 10.14, 6.895], [0.014, 0.949, 12.623], [1.195, 3.568, 14.801], [0.113, 7.84, 9.932], [0.48, 6.321, 10.438], [0.078, 6.031, 11.989], [3.98, 4.497, 8.373], [5.157, 0.792, 7.726], [1.996, 5.812, 10.116], [2.697, 10.223, 12.162], [3.303, 0.875, 11.236], [7.414, 4.981, 6.832], [9.591, 9.127, 10.218], [5.61, 9.896, 13.054], [7.646, 6.895, 20.288], [8.457, 5.358, 16.188], [7.622, 1.416, 20.416], [6.253, 7.414, 17.2], [9.626, 6.053, 19.029], [8.461, 2.799, 15.246], [7.363, 10.38, 17.738], [9.098, 8.231, 16.814], [4.776, 4.938, 20.226], [9.329, 2.659, 20.91], [2.314, 9.621, 24.485], [5.764, 7.728, 20.627], [2.312, 2.937, 22.96], [2.428, 7.087, 17.398], [5.811, 8.186, 22.965], [9.344, 9.732, 18.319], [4.062, 6.782, 22.479], [2.276, 8.021, 20.856], [9.313, 9.617, 24.49], [7.562, 9.304, 22.672], [2.311, 1.561, 24.432], [7.364, 2.498, 18.747], [2.248, 0.33, 20.681], [4.064, 0.271, 24.057], [2.307, 9.518, 19.257], [9.123, 1.188, 13.988], [2.312, 6.811, 24.435], [0.562, 9.304, 22.669], [0.565, 6.783, 22.478], [6.374, 3.328, 16.644], [0.562, 4.054, 22.667], [5.812, 2.938, 22.96], [7.563, 0.27, 24.058], [2.31, 4.369, 24.486], [7.561, 6.784, 22.479], [9.365, 7.746, 20.961], [4.061, 1.533, 22.476], [7.563, 5.521, 24.058], [0.565, 1.532, 22.474], [9.312, 2.936, 22.959], [4.002, 10.526, 18.807], [5.814, 4.365, 24.489], [7.775, 8.462, 19.12], [4.062, 5.521, 24.06], [7.564, 1.532, 22.475], [5.815, 9.232, 18.694], [0.563, 5.52, 24.057], [9.313, 6.808, 24.432], [0.584, 1.722, 20.31], [4.063, 4.055, 22.671], [0.513, 8.356, 18.892], [9.312, 8.187, 22.964], [0.865, 0.404, 18.515], [4.066, 9.307, 22.668], [9.312, 1.556, 24.428], [0.761, 6.396, 16.56], [2.314, 8.187, 22.962], [4.029, 1.547, 20.253], [0.563, 0.271, 24.056], [5.842, 2.717, 20.782], [3.95, 6.646, 20.348], [7.172, 5.267, 19.263], [5.812, 9.615, 24.494], [5.162, 9.585, 16.653], [9.313, 4.367, 24.487], [2.329, 2.768, 20.789], [7.554, 1.7, 16.8], [9.254, 0.259, 20.021], [0.559, 6.887, 20.281], [5.814, 1.555, 24.427], [7.563, 4.055, 22.67], [5.81, 6.806, 24.434], [7.188, 8.77, 15.335], [3.928, 7.953, 18.771], [2.959, 9.377, 14.597], [4.375, 2.667, 18.594], [0.358, 2.874, 18.613], [4.01, 3.319, 15.955], [7.256, 4.276, 14.857], [0.745, 1.926, 17.088], [2.329, 9.084, 17.103], [8.32, 4.948, 13.386], [5.848, 3.917, 18.97], [2.562, 1.33, 16.717], [1.491, 3.703, 16.438], [6.056, 0.128, 20.202], [5.9, 5.531, 15.332], [9.344, 9.678, 14.256], [3.797, 6.74, 16.086], [3.568, 10.298, 16.078], [9.534, 6.451, 17.176], [1.09, 8.449, 13.051], [2.179, 6.075, 19.212], [7.145, 0.638, 15.076], [5.812, 1.28, 13.392], [1.921, 1.673, 10.868], [3.844, 7.948, 12.611], [4.536, 1.144, 15.004]]}, "notes_on_the_results": {"known_limit": "Where our DFT code holds a lanthanide's 4f shell in the core, it uses pslibrary's PAW files with an added f projector. That projector was set by agreement with VASP, so a repeat in VASP isn't wholly independent. "}, "run_times": ["melt and quench of 2 cells with the learned potential PET-MAD, 64 runs (170 atoms): 3,091 to 5,997 s each on 4 vCPUs (AMD EPYC, Intel Xeon).", "r²SCAN relaxation in our DFT code, 128 runs (170 atoms): 136 to 836 s each on 16 vCPUs (AMD EPYC, Intel Xeon).", "HSE06 single point in our DFT code, 4 runs (170 atoms): 491 to 578 s each on 16 vCPUs (AMD EPYC)."]}